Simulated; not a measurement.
{"formula": "CuOsCl6", "space_group": "C2/m", "property": "orbital make-up of the electronic states", "method": {"name": "r²SCAN+U+rVV10 (U = 3 eV on Cu), with Löwdin's projections of the states", "program": "our DFT code", "known_error": "In our tests on eleven compounds of Cr to Ni, VASP's U, which acts on other orbitals than our DFT code's, gave the d states 1 to 9 points more of the valence edge, in one made the lowest empty state another band's, and moved the d states' centre up by up to 0.4 eV and the anion's p down by up to 0.6 in the five where those were compared, while another choice of orbitals often changes a share by 10 to 60% of itself."}, "notes": ["Our DFT code projects the states on free atoms' orbitals, made orthogonal by Löwdin's method, and our own script averages over energy, so counts and shares are approximate.", "A shell's centre is the mean energy of the middle 80% of its filled states, over all its element's atoms, and its marks are the means around their 10% and 90% points. Its count includes its share of the bonds, so a formally empty shell has one too.", "Energies are from the valence-band top, and states are counted down to −12 eV, or −17 for Cl 3p. A shell may have gaps between its marks, so its centre is a mean and needn't be a level. Weight in a distant band can pull a mark far out, and the centre too.", "The U lowers the filled states of the shell that it acts on and raises the empty ones, so these figures depend on its size.", "The shares of the highest filled and the lowest empty state are means over any states that are degenerate with them. Those within 0.3 eV can differ, since a flatter band nearby can outweigh that state.", "The rest of the states lies in shells that aren't named, such as most elements' outer s, or in no orbital, as between the atoms. Most metals' empty p shells aren't projected on, so their neighbours' counts and shares take in part of that weight.", "These states are calculated without spin–orbit coupling, which would split Os 5d.", "The remaining notes are on the crystal's structure and ground state.", "The magnetic orders were compared without spin–orbit coupling, which is strong on Os, and can change which is lowest.", "r²SCAN+U+rVV10 can choose the wrong magnetic order, or give one to a crystal that really has none."], "caution": "The crystal's structure or ground state is in some doubt; see the notes after the results.", "values": {"filled_shells": {"Cu 3d": {"electrons_per_atom": 9.3, "centre_eV": -4.53, "lower_mark_eV": -6.3, "upper_mark_eV": -2.9}, "Os 5d": {"electrons_per_atom": 6.1, "centre_eV": -3.1, "lower_mark_eV": -5.7, "upper_mark_eV": -0.4}, "Cl 3p": {"electrons_per_atom": 5.3, "centre_eV": -3.27, "lower_mark_eV": -5.7, "upper_mark_eV": -1.4}}, "shares_within_0.3_eV_of_the_valence_band_top_percent": {"Os 5d": 71, "Cl 3p": 26, "the rest": 3}, "shares_within_0.3_eV_of_the_conduction_band_bottom_percent": {"Cu 3d": 54, "Cl 3p": 43, "Os 5d": 1, "the rest": 2}, "shares_of_the_highest_filled_state_percent": {"Os 5d": 70, "Cl 3p": 28, "the rest": 2}, "shares_of_the_lowest_empty_state_percent": {"Cu 3d": 56, "Cl 3p": 40, "Os 5d": 1, "the rest": 3}}, "structure": {"cell": {"a": 6.203, "b": 10.283, "c": 6.85, "beta": 123.38}, "sites": [["Cu", "2a", 0, 0, 0], ["Os", "2c", 0, 0, 0.5], ["Cl", "4i", 0.4384, 0, 0.7202], ["Cl", "8j", -0.0023, 0.1526, 0.7571]], "relaxed_in": "r²SCAN+U+rVV10 (U = 3 eV on Cu)", "starting_structure": "a calculated one from the Alexandria database"}, "ground_state": {"method": "r²SCAN+U+rVV10", "program": "our DFT code", "energy_above_hull_meV_per_atom": 14, "magnetic_order": "antiferromagnetic"}, "notes_on_the_results": {"notes": ["The remaining notes are on the crystal's structure and ground state.", "The electrons with a U may settle in several states, and this is the lowest that a search found in this cell.", "The crystal has moments on Os, which has no U, and in our tests on such compounds so narrow a gap in r²SCAN+U+rVV10 was typically a seventh of HSE06's."]}, "run_times": {"this_property": ["Our DFT code, r²SCAN+U+rVV10 single point with density of states (16 atoms, 100 k-points, 540-point k-mesh for the density of states, spin-polarised): 98 s on 16 vCPUs (Intel Xeon)."]}}